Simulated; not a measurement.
{"formula": "MgHfN2", "space_group": "R-3m", "property": "effective masses", "method": {"name": "r²SCAN without spin–orbit coupling or phonons, as the bare bands' conductivity masses, averaged over each edge's carriers at 300 K", "program": "The DFT code and BoltzTraP2 26.3.1", "known_error": "In our tests against HSE06 with spin–orbit coupling, r²SCAN's mean masses were 8% off for the electrons of 12 semiconductors and 13% off for the holes of nine, which were mostly too light."}, "notes": ["A carrier's mass is the harmonic mean over directions.", "The distance to the next band is the least at one k-point, among the states within 0.1 eV of the edge.", "Coordinates of k are in the reciprocal axes of the conventional cell.", "The remaining notes are on the crystal's structure and ground state.", "The gap in r²SCAN is typically 20 to 30% too narrow, by our tests."], "structure": {"cell": {"a": 3.182, "c": 15.351}, "sites": [["Mg", "3a", 0, 0, 0], ["Hf", "3b", 0, 0, 0.5], ["N", "6c", 0, 0, 0.2456]], "relaxed_in": "r²SCAN", "starting_structure": "a calculated one from the Alexandria database"}, "values": {"electron_mass_mₑ": 0.37, "electron_masses_by_direction_mₑ": {"in the ab plane": 0.36, "along c": 0.41}, "electron_density_of_states_mass_mₑ": 0.98, "effective_density_of_conduction_states_at_300_K_per_cm3": 2.4e+19, "conduction_bottom_at": "zone-boundary point k = (0, 0.5, 1)", "distance_to_the_next_conduction_band_eV": 4.67, "hole_mass_mₑ": 0.8, "hole_masses_by_direction_mₑ": {"in the ab plane": 0.71, "along c": 1.1}, "hole_density_of_states_mass_mₑ": 1.7, "effective_density_of_valence_states_at_300_K_per_cm3": 5.4e+19, "valence_top_at": "Γ", "distance_to_the_next_valence_band_eV": 0.0}, "ground_state": {"method": "r²SCAN", "program": "dft", "energy_above_hull_meV_per_atom": 13, "magnetic_order": "none"}, "notes_on_the_results": {"notes": ["Two bands meet at the valence top.", "The remaining notes are on the crystal's structure and ground state.", "The crystal lies 13 meV per atom above another structure of this formula, one built by analogy with a form of MgZrN₂, in space group I4_1/amd."]}, "run_times": {"this_property": ["r²SCAN single point with band energies, 5 runs (4 atoms, 196 k-points): from 4 s (bands at 132 k-points) to 6 s (bands at 286 k-points) on 4 vCPUs (AMD EPYC), summing to 23 s.", "BoltzTraP2, band interpolation and Boltzmann transport (4 atoms, 4 bands, 629 irreducible k-points): 17 s on 4 vCPUs (AMD EPYC).", "Together these used 2.7 vCPU-minutes."]}}